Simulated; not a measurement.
{"formula": "Sr3Ga2P4", "space_group": "Pnnm", "property": "Seebeck coefficient against doping and temperature", "of": {"carriers": "holes"}, "method": {"name": "Boltzmann equation at a constant relaxation time, on r²SCAN's bands with spin–orbit coupling and without rVV10", "program": "The DFT code and BoltzTraP2 26.3.1", "known_error": "In our tests on 18 doped crystals with gaps under 1 eV in r²SCAN, it missed 76 measured coefficients by 24 μV/K in the median, and nine in ten by under 100. Our checks add no k-points between the lines that a note describes, so a value can occasionally be off by several times what they show, above all where many bands cross near an edge, as in a supercell."}, "notes": ["Each mass is that of one parabolic band with as many holes and the same conductivity or Seebeck coefficient. Those are of the holes alone, and count the undoped crystal's own among them.", "While one sign of carrier conducts, the coefficient depends on how the relaxation time changes with energy, and not on its length. The second set of values has scattering in proportion to the density of states, which in doped crystals missed measurements by more, nearly always falling short, and sometimes had the wrong sign.", "The highest power factor is sought among the dopings of 10¹⁷ to 10²¹ per cm³ that give the coefficient the carriers' own sign, and leave the Fermi level within 0.5 eV of the gap.", "Doping only moves the Fermi level in the static crystal's bands, which is crude at 10²¹ per cm³. Phonon drag and polarons are left out, and whether the crystal can be so doped or so heated isn't calculated."], "caution": "Some of these results are doubtful; see the notes after them.", "values": {"net_doping_per_cm3": [1e+18, 1e+19, 1e+20, 1e+21], "seebeck_coefficient_microvolt_per_K": {"300 K": [478, 282, 112, 22], "600 K": [566, 371, 184, 46], "900 K": [187, 411, 230, 71]}, "seebeck_coefficient_with_scattering_by_density_of_states_microvolt_per_K": {"300 K": [431, 236, 69, 2], "600 K": [512, 317, 131, 10], "900 K": [122, 354, 175, 23]}, "seebeck_coefficient_by_axis_microvolt_per_K": {"a": {"300 K": [508, 312, 130, 78], "600 K": [603, 412, 226, 123], "900 K": [-1, 474, 310, 161]}, "b": {"300 K": [476, 280, 107, null], "600 K": [555, 358, 168, null], "900 K": [425, 395, 203, null]}, "c": {"300 K": [477, 282, 113, 22], "600 K": [568, 373, 187, 45], "900 K": [156, 412, 232, 69]}}, "conductivity_over_relaxation_time_1e18_per_ohm_m_s": {"300 K": [0.063, 0.62, 5.5, 31], "600 K": [0.052, 0.52, 4.8, 29], "900 K": [0.089, 0.44, 4.1, 27]}, "conductivity_over_relaxation_time_by_axis_1e18_per_ohm_m_s": {"a": {"300 K": [0.0043, 0.044, 0.48, 5.8], "600 K": [0.0047, 0.046, 0.47, 6.3], "900 K": [0.014, 0.052, 0.52, 6.9]}, "b": {"300 K": [0.041, 0.41, 3.6, null], "600 K": [0.033, 0.32, 2.9, null], "900 K": [0.04, 0.25, 2.3, null]}, "c": {"300 K": [0.14, 1.4, 13, 74], "600 K": [0.12, 1.2, 11, 70], "900 K": [0.21, 1.0, 9.5, 64]}}, "undoped_seebeck_coefficient_microvolt_per_K": {"600 K": -156, "900 K": -146}, "undoped_seebeck_coefficient_with_scattering_by_density_of_states_microvolt_per_K": {"600 K": -166, "900 K": -186}, "undoped_seebeck_coefficient_by_axis_microvolt_per_K": {"a": {"600 K": -530, "900 K": -322}, "b": {"600 K": 365, "900 K": 235}, "c": {"600 K": -204, "900 K": -180}}, "undoped_conductivity_over_relaxation_time_1e18_per_ohm_m_s": {"600 K": 0.0037, "900 K": 0.085}, "undoped_conductivity_over_relaxation_time_by_axis_1e18_per_ohm_m_s": {"a": {"600 K": 0.00071, "900 K": 0.017}, "b": {"600 K": 0.0013, "900 K": 0.027}, "c": {"600 K": 0.0091, "900 K": 0.21}}, "undoped_carriers_of_each_sign_per_cm3": {"600 K": 2.9e+16, "900 K": 7.5e+17}, "fermi_level_below_the_valence_band_top_eV": {"300 K": [-0.08, -0.02, 0.07, 0.31], "600 K": [-0.22, -0.1, 0.04, 0.3], "900 K": [-0.36, -0.21, -0.01, 0.28]}, "conductivity_mass_in_electron_masses": {"300 K": [0.45, 0.45, 0.51, 0.92], "600 K": [0.54, 0.55, 0.59, 0.97], "900 K": [0.65, 0.65, 0.69, 1.0]}, "seebeck_mass_in_electron_masses": {"300 K": [0.88, 0.88, 0.89, 0.72], "600 K": [0.89, 0.9, 0.9, 0.77], "900 K": [0.89, 0.89, 0.89, 0.82]}, "highest_power_factor_over_relaxation_time_1e10_W_per_m_K2_s": {"300 K": 7.2, "600 K": 17, "900 K": 24}, "doping_at_that_power_factor_per_cm3": {"300 K": 6e+19, "600 K": 1e+20, "900 K": 2e+20}, "seebeck_coefficient_at_that_power_factor_microvolt_per_K": {"300 K": 146, "600 K": 159, "900 K": 168}, "gap_of_these_bands_eV": 0.8}, "structure": {"cell": {"a": 6.853, "b": 15.832, "c": 4.104}, "sites": [["Sr", "2a", 0, 0, 0], ["Sr", "4g", 0.297, 0.2006, 0], ["Ga", "4g", 0.1258, 0.4176, 0], ["P", "4g", 0.219, 0.5634, 0], ["P", "4g", 0.2601, 0.841, 0]], "relaxed_in": "r²SCAN+rVV10", "starting_structure": "a calculated one from the Open Quantum Materials Database"}, "ground_state": {"method": "r²SCAN+rVV10", "program": "dft", "energy_above_hull_meV_per_atom": 25, "magnetic_order": "none"}, "notes_on_the_results": {"notes": ["The undoped crystal's own electrons and holes change the coefficient by 10 μV/K or more up to 10¹⁹ per cm³ at 900 K, and the second set's often at heavier doping and lower temperature too. Those values hang on the gap, and on giving electrons and holes the same relaxation time. r²SCAN usually makes a gap too narrow. HSE06 gives these bands a gap of 1.20 eV.", "The bands have a gap of 0.80 eV, against a gap of 0.81 eV without spin–orbit coupling.", "The sums count the calculated bands' states within 1.2 eV of the band edges, with BoltzTraP2's limit on the Fermi function's argument (fd._FD_XMAX) set to 60. For the second set, our script finds the mean squared velocity at each energy in bins of 0.005 meV, on up to eight randomly shifted k-meshes.", "BoltzTraP2 interpolated the bands from 301 k-points that symmetry leaves distinct, and misses further points near the edges by about 1 meV. The crystal's lattice planes lie up to 15.8 Å apart, so each k-point near a band edge was put on a line of 16 across the zone, at right angles to those planes. As a check, the sums were repeated with lines of half as many, and with a Fourier series that is smoother from one line to the next, each time with other random shifts. That changes the given tables of Seebeck coefficients and conductivities by 4% or less, with a coefficient's size taken as at least 86 μV/K and at most 500. Any that it changes by over 5%, or doesn't give, is null, as is an axis's coefficient wherever its conductivity is. So is any mass or power factor that rests on one, or itself changes by over 10%, or whose best doping isn't settled.", "The undoped values hang on the gap, and the coefficient above all on the assumption that electrons and holes have the same relaxation time. At 600 K they hold only for a perfect crystal, since a real one's defects can outnumber so few carriers. At 300 K so few carriers cross the gap that they aren't given.", "The values without an axis are for grains of all orientations side by side. It can conduct under 5% as well along a as it does at best, so the coefficient there is of little use, and a few carriers of the other sign can set it.", "The remaining notes are on the crystal's structure and ground state.", "The crystal lies 25 meV per atom above another structure of this formula, one from the Materials Project in space group C2/c.", "At its size, the gap in r²SCAN+rVV10 is typically 20 to 40% too narrow, by our tests, and can be under half the real one."]}, "run_times": {"this_property": ["r²SCAN single point, 2 runs (18 atoms): 11 s (24 k-points) and 23 s (100 k-points) on 4 vCPUs (AMD EPYC).", "r²SCAN single point with band energies (18 atoms, 48 k-points, bands at 90 k-points): 19 s on 16 vCPUs (AMD EPYC).", "r²SCAN single point with band energies (18 atoms, 48 k-points, bands at 16 k-points): 23 s on 4 vCPUs (AMD EPYC).", "r²SCAN+SOC single point with band energies, 3 runs (18 atoms, 48 k-points): from 24 s (bands at 46 k-points) to 92 s (bands at 70 k-points) on 16 vCPUs, summing to 2.5 min.", "r²SCAN+SOC single point with band energies (18 atoms, 48 k-points, bands at 188 k-points): 3.8 min on 16 vCPUs (Intel Xeon).", "BoltzTraP2, band interpolation and Boltzmann transport, 3 runs (18 atoms, 14 bands): from 8 s (163 irreducible k-points) to 15 s (301 irreducible k-points) on 4 vCPUs (AMD EPYC), summing to 38 s.", "Together these used 1.9 vCPU-hours."]}}